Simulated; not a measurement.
{"film": "amorphous InGaZnO₄ of low density (5.53 g/cm³)", "defect": "an oxygen vacancy", "method": "Plane-wave PAW DFT in VASP 6.6.1, with the potentials In_d, Ga_d_GW, Zn, O and H, at 450 eV, in a periodic amorphous cell of about 72 metal atoms, made self-consistent at the one k-point (¼, ¼, ¼). Each run begins with a rough one in PBEsol, which in a charged cell gives a BRMIX warning, as it starts from neutral atoms. Every run is a single point at a structure that r²SCAN relaxed in our DFT code, in a cell that a learned potential had quenched. A defect's structure is a minimum from a search about one site. It needn't be the lowest there, nor its charge the stable one. The cell has one defect for about 100 O, and a uniform background cancels any charge. Its O are matched to the perfect film's by the least movement, which also names any vacant site, and a distance from the defect is from the nearest of that site and its H. The O K edge is the absorption of X-rays by one O's 1s electron, in the dipole approximation, as the mean of three polarisations. The cell is made self-consistent, without spin, with a whole 1s electron or half of one taken from that O and from the cell, in the meta-GGA r²SCAN or LAK. With that density held, the empty levels are found at four special k-points. A line's energy is its level, plus the cost in total energy of the whole hole in the same functional, plus one constant for each method, which puts crystalline ZnO's highest peak at 537.6 eV, the median of seven published spectra, which span 1.1 eV. Lines are Gaussians, 1 eV wide at half height, and there are no vibrations or excitations of a second electron. Everything is for 528 to 548 eV. The edge is where the cross-section first reaches 0.25 Mb, the mean energy is weighted by it, and a peak is a maximum that stands out by 3% of the highest. An initial-state shift is the depth of r²SCAN's 1s level with no hole, less the mean in the perfect cell. For that, the levels of the half of the atoms that lie furthest from the defect are aligned with the perfect cell's. The O is the hydroxyl's, or at a vacancy the one within 4 Å whose level the vacancy changes most, up or down. It's compared with the O at the same site of the perfect film. A film's spectrum would be the mean over all its O. The initial-state shifts aren't corrected for the charged defect's periodic images or background. In, Ga and Zn count as bonded to O within 2.65, 2.35 and 2.5 Å, and to H within 2.45, 2.2 and 2.25, and H to O within 1.3.", "film's_making": "The film is modelled by 8 cubic, periodic and stoichiometric cells of 168 atoms, with no surface and no hydrogen of their own. A learned potential cooled each from a melt, at 10 K/ps from 1,900 to 700 K, in a swollen box that it then released, which left it less dense, with wider voids. r²SCAN relaxed the cells to zero pressure, though a cube keeps a shear stress of about 1 GPa, and aged them: it put a vacancy (neutral, and +2) or a proton at each O, or a hydride beside each metal atom, relaxed, undid that and relaxed again, and kept any form that was over 0.04 eV lower with no O–O or metal–metal bond. A wider search can still find lower ones. A sputtered or ALD film isn't made so, and its structure may differ.", "known_errors": "At three sites in r²SCAN with a whole hole, a 3×3×3 mesh in place of the four k-points changed the cross-section by 1% on average, and moved the edge and peaks by at most 0.1 eV, though a faint peak can come or go. No larger cell was tried, and no second code has repeated a spectrum.", "lab_check": "Six measured peaks of crystalline β-Ga₂O₃, In₂O₃ and Mg(OH)₂ were compared with our nearest ones. On the scale that we had fixed beforehand, from the highest peaks of ZnO and MgO, r²SCAN's with a whole hole were 1.0 eV off on average, or 30% of the peaks' spacing, which misses our bar of 15%. That matched different peaks of MgO, so after seeing the spectra we set the scale here on ZnO alone. On it the miss is 0.5 eV (15%) with a whole hole in either functional, which is no fresh test. Half a hole does as well on the oxides, but gives no separate first peak in the hydroxide. The heights weren't checked, and we found no measured spectrum of a film like these or of a defect.", "series": "O K edges: oxygen vacancies in amorphous InGaZnO₄ of low density (5.53 g/cm³)", "cell": {"name": "cell 1, site 145", "atoms_with_no_defect": "In24 Ga24 Zn24 O96", "side_Å": 13.11, "film's_density_g/cm³": 5.53}, "charge": "+2", "metals_about_the_vacant_site_in_the_perfect_film": "In3Ga", "atoms_within_4_Å_of_the_defect_or_described_below,_by_their_numbers_in_this_cell,_xyz_in_Å": "the vacant site: 0.00 0.00 0.00; O 91: -1.59 -0.83 0.04; Ga 28: -1.35 -0.08 -1.59; O 99: 1.56 1.23 0.96; In 13: 0.58 2.27 -0.58; In 8: 2.34 -0.68 -0.02; In 3: -0.58 -2.14 1.26; O 121: 1.90 0.75 -1.68; O 147: -0.77 1.64 -2.01; O 80: 1.45 -2.19 1.12; O 162: -0.29 -1.09 -2.73; O 84: -0.66 -0.75 2.86; In 18: 0.73 0.84 2.87; Zn 48: 1.71 -0.72 -3.01; Zn 51: -3.48 -0.67 0.63; O 106: -1.21 3.47 0.03; O 101: -3.04 0.21 -2.20; O 90: 2.76 -1.94 -1.68; O 158: -0.56 2.40 2.86; O 105: -3.46 1.03 1.68", "about_this_form": ["A wider search in r²SCAN has since found a lower form at this site and charge."], "O": "atom 91", "is": "the most changed O within 4 Å", "neighbours_(and_how_many_O_each_metal_has)": "Ga at 1.81 Å (4 O), Zn at 1.99 Å (4 O), In at 2.06 Å (4 O)", "from_the_defect_Å": 1.8, "in_the_perfect_film": "Zn at 1.91 Å (4 O), Ga at 1.94 Å (5 O), In at 2.06 Å (5 O)", "moved_from_there_Å": 0.93, "initial-state_shift_in_r²SCAN_eV": 0.66, "of_which_the_change_from_the_perfect_film_eV": 1.05, "absorption_in_the_perfect_film": {"cross-section_in_Mb_at_every_0.5_eV_from_528_eV": {"r²SCAN, whole hole": "0.00 0.00 0.00 0.00 0.02 0.09 0.21 0.31 0.44 0.61 0.69 0.74 0.79 0.88 0.82 0.64 0.55 0.51 0.49 0.51 0.62 0.81 0.96 0.83 0.63 0.53 0.55 0.58 0.50 0.40 0.36 0.37 0.38 0.37 0.35 0.35 0.40 0.43 0.40 0.36 0.35", "r²SCAN, half a hole": "0.00 0.00 0.00 0.01 0.05 0.13 0.24 0.34 0.46 0.57 0.67 0.77 0.86 0.93 0.86 0.76 0.67 0.57 0.53 0.60 0.74 0.94 1.05 0.96 0.79 0.72 0.78 0.75 0.60 0.49 0.46 0.47 0.46 0.43 0.41 0.44 0.48 0.47 0.43 0.40 0.40", "LAK, whole hole": "0.00 0.00 0.00 0.00 0.04 0.12 0.23 0.33 0.47 0.60 0.67 0.73 0.77 0.81 0.75 0.60 0.52 0.49 0.48 0.53 0.65 0.83 0.92 0.77 0.59 0.50 0.51 0.53 0.46 0.39 0.35 0.36 0.38 0.37 0.34 0.34 0.40 0.42 0.39 0.35 0.34"}, "peaks_in_eV_(and_Mb)": {"r²SCAN, whole hole": "534.6 (0.89), 539.0 (0.96), 541.4 (0.58), 546.5 (0.43)", "r²SCAN, half a hole": "534.5 (0.93), 539.0 (1.05), 541.1 (0.79), 546.1 (0.49)", "LAK, whole hole": "534.5 (0.81), 538.9 (0.92), 541.4 (0.53), 544.0 (0.38), 546.4 (0.42)"}, "edge_eV": {"r²SCAN, whole hole": 531.18, "r²SCAN, half a hole": 531.05, "LAK, whole hole": 531.11}, "mean_energy_eV": {"r²SCAN, whole hole": 538.65, "r²SCAN, half a hole": 538.84, "LAK, whole hole": 538.59}}, "absorption_with_the_defect": {"cross-section_in_Mb_at_every_0.5_eV_from_528_eV": {"r²SCAN, whole hole": "0.00 0.00 0.00 0.00 0.00 0.01 0.07 0.15 0.30 0.51 0.64 0.68 0.64 0.77 1.00 1.12 1.12 1.02 0.84 0.68 0.64 0.61 0.58 0.53 0.44 0.37 0.35 0.35 0.38 0.41 0.45 0.45 0.41 0.37 0.35 0.34 0.32 0.34 0.36 0.37 0.37", "r²SCAN, half a hole": "0.00 0.00 0.00 0.00 0.00 0.02 0.09 0.21 0.34 0.46 0.54 0.53 0.56 0.71 0.93 1.15 1.20 1.16 1.06 1.01 0.94 0.86 0.81 0.70 0.56 0.47 0.43 0.44 0.48 0.53 0.56 0.55 0.48 0.44 0.41 0.38 0.38 0.39 0.40 0.40 0.42", "LAK, whole hole": "0.00 0.00 0.00 0.00 0.00 0.03 0.10 0.17 0.35 0.55 0.65 0.67 0.65 0.79 0.99 1.08 1.05 0.94 0.78 0.68 0.64 0.61 0.57 0.48 0.39 0.35 0.33 0.34 0.37 0.41 0.43 0.44 0.41 0.37 0.35 0.33 0.32 0.35 0.36 0.36 0.36"}, "peaks_in_eV_(and_Mb)": {"r²SCAN, whole hole": "533.4 (0.68), 535.7 (1.14), 543.2 (0.46)", "r²SCAN, half a hole": "535.9 (1.20), 543.1 (0.57)", "LAK, whole hole": "535.6 (1.08), 543.3 (0.44)"}, "edge_eV": {"r²SCAN, whole hole": 531.87, "r²SCAN, half a hole": 531.64, "LAK, whole hole": 531.78}, "mean_energy_eV": {"r²SCAN, whole hole": 538.53, "r²SCAN, half a hole": 538.82, "LAK, whole hole": 538.46}}, "change_from_the_perfect_film_eV": {"edge": {"r²SCAN, whole hole": 0.69, "r²SCAN, half a hole": 0.58, "LAK, whole hole": 0.67}, "mean energy": {"r²SCAN, whole hole": -0.12, "r²SCAN, half a hole": -0.02, "LAK, whole hole": -0.13}}, "run_times": ["r²SCAN ground state, with core levels and field gradients, in VASP, 2 runs (167 to 168 atoms): 1,008 to 1,019 s each on 16 vCPUs (AMD EPYC).", "r²SCAN single point with a core hole, and its absorption at that density, in VASP, 2 runs (167 to 168 atoms): 2,389 to 3,042 s each on 16 vCPUs (AMD EPYC).", "r²SCAN single point with half a core hole, and its absorption at that density, in VASP, 2 runs (167 to 168 atoms): 1,886 to 2,088 s each on 16 vCPUs (AMD EPYC, Intel Xeon).", "LAK single point with a core hole, and its absorption at that density, in VASP, 2 runs (167 to 168 atoms): 1,485 to 3,824 s each on 16 vCPUs (AMD EPYC).", "LAK ground state, with core levels and field gradients, in VASP, 2 runs (167 to 168 atoms): 709 to 863 s each on 16 vCPUs (AMD EPYC, Intel Xeon)."]}